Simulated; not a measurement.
{"formula": "Ti3O3N2", "space_group": "Cmcm", "property": "point defect", "of": {"defect": "interstitial Ti"}, "method": {"name": "r²SCAN supercell at one k-point, searched from several starting structures in PBEsol, relaxed in VASP, given its energies by single points in our DFT code, corrected for its size, and set against HSE06's band edges", "program": "VASP 6.6.1 for the supercells' structures, with our DFT code for their energies, our DFT code for the band edges and the permittivity, and pydefect 0.10.1 for the correction", "known_error": "This sort of defect wasn't checked systematically, but donors' levels deeper than 0.1 eV were 0.4 eV from measured ones on average, and anion vacancies' 0.6 eV; formation energies were 0.5 eV off for Schottky and Frenkel pairs, nearly all in halides, and a like calculation of neutral oxygen vacancies was 0.8 eV off. All those tests but the oxygen vacancies' had VASP's energies for the supercells, and not our DFT code's. The cells weren't relaxed again in our DFT code, which would usually change the energies only slightly. A capture's relaxation and emission peak are more sensitive to that."}, "notes": ["Charges from +4 to +2 were calculated, in a supercell of 80 atoms whose images lie 9.7 Å apart. There, at one mean-value k-point, away from Γ, VASP relaxed ten defect structures with PBEsol, and then, with r²SCAN, the best at each charge that the defect held. A relaxation stops, often at its first step in the second functional, once it is predicted to gain under 4 meV more in the first or 8 meV in the second, and that gain is counted. One that runs out of steps may have up to 50 meV left. The size correction (after Kumagai and Oba) uses a static permittivity of 22 to 58 by axis.", "By these energies the crystal can't form from N₂ and O₂ at 1000 K and 1 bar (−1.03 eV for N and −1.10 eV for O), so, of the growths that its competing phases allow, the one that needs the least of those gases is taken, whether or not it is the best. These energies put the crystal 13 meV per atom above its competing phases of other formulas, which is within the functional's error, so it is taken as level with them, which narrows the chemical potentials' range or fixes them. From its element at 0 K, whatever else that would form, it costs 3.98 eV less.", "Where Ti has a partly filled d or f shell, its levels are less sure, since r²SCAN misplaces such a shell.", "The remaining notes are on the crystal's structure and ground state.", "The gap in r²SCAN is typically 20 to 30% too narrow, by our tests."], "caution": "Some of these results are doubtful; see the notes after them.", "values": {"host_band_gap_eV": 2.73, "stable_charges": [4, 3, 2, 1], "further_charges_may_be_stable": true, "transition_levels": [{"charges": "+4/+3", "above_valence_band_eV": 1.92, "below_conduction_band_eV": 0.81}, {"charges": "+3/+2", "above_valence_band_eV": 2.13, "below_conduction_band_eV": 0.6}, {"charges": "+2/+1", "above_valence_band_eV": null, "below_conduction_band_eV": null}], "formation_energy_with_fermi_level_at_valence_band_top_eV": {"+4": -5.97, "+3": -4.05, "+2": -1.92, "+1": null}, "formation_energy_with_fermi_level_in_mid_gap_eV": -0.51, "growth_for_these_energies": {"chemical_potentials_from_elements_at_0_K_eV": {"Ti": -3.98}, "in_equilibrium_with": ["the phases into which the crystal would decompose, in its place", "solid Ti₈N₉ from our own calculations", "solid TiO₂ from the Materials Project"]}, "unpaired_electrons": {"+4": 0, "+3": 1, "+2": 2}, "capture_of_a_carrier": {"charge_before": 3, "captures": "hole", "zero_phonon_line_eV": 1.92, "relaxation_energy_eV": 0.65, "mean_phonon_energy_meV": 66, "huang_rhys_factor": 9.8, "classical_barrier_to_nonradiative_capture_eV": 0.63, "emission_peak_if_radiative_eV": 1.27, "emission_width_at_300_K_eV": 0.53}}, "structure": {"cell": {"a": 3.814, "b": 9.749, "c": 9.833}, "sites": [["Ti", "4c", 0, 0.1992, 0.25], ["Ti", "8f", 0, 0.1433, 0.5528], ["O", "4c", 0, 0.7511, 0.25], ["O", "8f", 0, 0.0449, 0.118], ["N", "8f", 0, 0.3071, 0.0772]], "relaxed_in": "r²SCAN", "starting_structure": "a calculated one from the Materials Project"}, "ground_state": {"method": "r²SCAN", "program": "our DFT code", "energy_above_hull_meV_per_atom": 14, "magnetic_order": "none"}, "notes_on_the_results": {"notes": ["Aligned by the mean electrostatic potential, HSE06's valence-band top lies 0.39 eV below r²SCAN's, and its conduction-band bottom 0.50 eV above r²SCAN's, whose gap is 1.85 eV with the supercell's settings. Unless it is said below, a deep level stays put while those edges move, so its depth changes by that edge's shift.", "The formation energies and levels are from single points in our DFT code with r²SCAN, at the same k-point, on the structures that VASP relaxed: the perfect cell's and the defect's at charges of +4, +3 and +2. The elements' energies are our DFT code's too, as the chemical potentials are. The structures, the spins, the orbitals that decide which states count, the band masses and the relaxation that follows a capture are VASP's. So are r²SCAN's own gap and band edges above.", "The level (+2/+1) isn't given: a further electron may well be held like the one before it, but this method can't show how deeply. It isn't known whether the defect can turn negative.", "At a charge of +4, it has 2 N at 2.03 Å and 4 O at 2.09 Å. At a charge of +3, with one unpaired electron and 66% of the atoms' spin on one Ti, it has 5 O at 2.11 to 2.41 Å and 2 N at 2.20 Å. At a charge of +2, with two unpaired electrons and 56% of the atoms' spin on one Ti, it has 5 O at 2.16 to 2.62 Å and 2 N at 2.25 Å.", "At a charge of +3 the defect can capture a hole from the valence-band top, which frees 1.92 eV. The atoms then move, by 1.4 amu^½ Å in mass-weighted distance, and give 0.65 eV to phonons, so the emission peaks at 1.27 eV. Of that relaxation, 0.31 eV is the correction for the cell's size, mostly for the ions' polarisation beyond it. The motion and its forces are only those within the cell. By the forces that set off that motion, the phonons' mean energy is 66 meV, and so the Huang–Rhys factor is 9.8. That makes the band 0.49 eV wide at half its height in the cold, and 0.53 eV at 300 K. The two states' parabolas cross 0.63 eV up, which is the classical barrier to capture without light. Any error in HSE06's gap passes into these energies. Stiff modes rule the phonons' mean energy, so the Huang–Rhys factor is a lower bound. In our tests in GaN, this method's emission peaks were 0.15 to 0.9 eV too low.", "Whether a charge more negative than +1 is stable isn't known, since that turns on an energy that this method can't give.", "These numbers aren't settled, and are only for information. With the Fermi level at the valence-band top, the formation energy came out at 0.77 eV or less at a charge of +1 and 3.49 eV or less at 0. A bound isn't a run's energy, but that of the next charge with a weakly bound carrier added.", "With the Fermi level less than 1.49 eV above the valence-band top its energy is below zero, so it would form until it had pushed the Fermi level back.", "The charge +3 is stable by only 0.10 eV, which is within this method's error, so it may not be stable at all. Each charge's spin was chosen in PBEsol, at a k-point that splits degenerate levels, so a higher one may be the true one. Only its likeliest places were calculated, so a lower one may have been missed. Only the nearest neighbours are listed, so longer bonds may be left out. In such a compound of Ti, HSE06's gap may be too wide as well as too narrow, and the levels' depths err with it. The edges' error also passes into the formation energies of charged states, and of those with a shallow or localised carrier.", "Another form of this crystal is 4 meV per atom lower, so this one may be unstable to a distortion that this supercell can't hold."]}, "run_times": {"this_property": ["Our DFT code, r²SCAN single point, 5 runs: from 15 s (16 atoms, 48 k-points) to 44 s (80 atoms, 1 k-point) on 4 vCPUs (Intel Xeon), summing to 2.7 min.", "Our DFT code, HSE06 single point with band energies (16 atoms, 81 k-points, bands at 3 k-points): 98 s on 16 vCPUs (AMD EPYC).", "Our DFT code, r²SCAN single point with band energies (16 atoms, 108 k-points, bands at 4 k-points): 11 s on 4 vCPUs (AMD EPYC).", "Our DFT code, r²SCAN DFPT Γ-point phonons, permittivity and Born charges with their ground state (16 atoms, 80 k-points, further k-points of its own for the field's response): 36 s on 16 vCPUs (AMD EPYC).", "pydefect, finite-size charge corrections, 15 runs: 2 to 3 s each on 4 vCPUs, summing to 38 s.", "Its runs, timed or not, include those on the perfect crystal, and any on an element, but not those behind its hull of competing phases."]}}